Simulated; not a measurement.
{"formula": "Ba8ZnGa2", "space_group": "C2/m", "property": "orbital make-up of the electronic states", "method": {"name": "r²SCAN, with Löwdin's projections of the states", "program": "our DFT code", "known_error": "In our tests on 61 crystals, our DFT code and VASP agreed within 0.05 eV on a centre and 1 point on a share nine times in ten, but another choice of orbitals often changes a share by 10 to 60% of itself, and typically moves a centre by 0.1 eV, or by 0.3 for an early metal's d and 0.7 for a metal's p."}, "notes": ["Our DFT code projects the states on free atoms' orbitals, made orthogonal by Löwdin's method, and our own script averages over energy, so counts and shares are approximate.", "The remaining notes are on the crystal's structure and ground state.", "r²SCAN can give a metal moments that are too large, or that the real one lacks, and can choose the wrong order."], "caution": "The crystal's structure or ground state is in some doubt; see the notes after the results.", "values": {"filled_shells": null, "shares_at_the_fermi_level_percent": null}, "structure": {"cell": {"a": 21.102, "b": 5.831, "c": 8.161, "beta": 105.92}, "sites": [["Ba", "4i", 0.0968, 0, 0.4407], ["Ba", "4i", 0.167, 0, 0.9634], ["Ba", "4i", 0.2933, 0, 0.6827], ["Ba", "4i", 0.4629, 0, 0.2005], ["Zn", "2a", 0, 0, 0], ["Ga", "4i", 0.311, 0, 0.2882]], "relaxed_in": "r²SCAN", "starting_structure": "a calculated one from the Alexandria database"}, "ground_state": {"method": "r²SCAN", "program": "our DFT code", "energy_above_hull_meV_per_atom": 18, "magnetic_order": "ferromagnetic", "kind_of_order_is_decided_in_this_method": false}, "notes_on_the_results": {"notes": ["A run for this analysis departs from the ground state's: a moment differs by 0.22 μB. So one of the two isn't converged, or they are in different states. For that reason its figures, which follow, don't count as the crystal's values. Filled states per atom, of the shells that this analysis covers, with their centre, and in brackets their mean energies around the 10% and the 90% mark: Ba 5p, 6.0 electrons at −14.45 eV (−14.81 to −14.13); Zn 3d, 10.0 electrons at −7.13 eV (−7.17 to −7.09); Ga 4s, 1.7 electrons at −5.39 eV (−5.56 to −4.62); Ga 4p, 3.5 electrons at −0.80 eV (−2.69 to −0.24). Energies are from the Fermi level, and states are counted down to −17 eV. A shell may have gaps between its marks, and a little weight in a distant band can pull either one far out.", "A run for this analysis departs from the ground state's: a moment differs by 0.22 μB. So one of the two isn't converged, or they are in different states. For that reason its figures, which follow, don't count as the crystal's values. States at the Fermi level, per eV and per atom of each element: Ba 5d 0.704, Zn 3d 0.007, Ga 4s 0.019 and Ga 4p 0.670. So the states there are 68% Ba 5d, 16% Ga 4p and 15% in other orbitals. The d shell of Ba is wide enough to take in part of its neighbours' states, so its share can be too high. All the states, of both spins, per eV and atom: 0.754 at the Fermi level. Below it they average 0.949 over 0.3 eV and 1.003 over 1.5 eV, and above it 1.028 and 1.207. Within 1.5 eV of the Fermi level, and averaged over about 0.1 eV, that density is highest (1.66) at +1.35 eV. It is lowest (0.53) at −1.00 eV.", "The remaining notes are on the crystal's structure and ground state.", "The magnetic order is undecided, since the lowest states are too close to rank with confidence."]}, "run_times": {"this_property": ["Our DFT code, r²SCAN single point with density of states, 6 runs (11 atoms, 1,296-point k-mesh for the density of states, spin-polarised): from 9.1 min (245 k-points) to 18 min (700 k-points) on 16 vCPUs (AMD EPYC), summing to 72 min.", "Our DFT code, r²SCAN single point with density of states, 2 runs (11 atoms, 700 k-points, 1,296-point k-mesh for the density of states, spin-polarised): 23 to 24 min each on 32 vCPUs (Intel Xeon).", "Together these used 44 vCPU-hours.", "Of these, the runs added for the analysis of the shells (methods run: r²SCAN) used 22 vCPU-hours.", "Of these, the runs added for the analysis of the Fermi level (methods run: r²SCAN) used 22 vCPU-hours.", "A calculation may also rest on runs that weren't added for it."]}}